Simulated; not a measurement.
{"formula": "TiRh3", "space_group": "Pm-3m", "property": "surface energy and work function", "of": {"face": "(1 0 0)", "terminations": ["2 Rh, with TiRh at 1.91 Å beneath it as cut", "TiRh, with 2 Rh at 1.91 Å beneath it as cut"]}, "method": {"name": "r²SCAN on a slab", "program": "dft", "known_error": "In our r²SCAN tests, work functions were 0.2 eV too low on average and up to 0.7 (37 faces of 16 crystals), and five elements' mean surface energies within 21% of measurement; compounds' are untested."}, "notes": ["The surface stress is rough: in our test on one face of a metal, it went from 0.8 to 1.9 N/m with the mesh and the thickness.", "The cut breaks 27.4 Rh–Rh (2.70 Å) and 27.4 Ti–Rh (2.70 Å) bonds per nm², for the two new faces together.", "The slab's two sides differ, so its energy and stress are their means, and any pair of numbers is in the order of the terminations.", "The slab is bare and stoichiometric. A learned potential (PET-OMat) chose its cut and starting positions, from which r²SCAN relaxed it, with its middle held. A reconstruction may have been missed, and no other thickness was tried."], "caution": "The crystal's structure or ground state is in some doubt; see the notes after the results.", "values": {"mean_surface_energy_J_per_m2": 2.59, "work_function_eV": [4.71, 4.78], "mean_tensile_surface_stress_averaged_over_directions_N_per_m": 2.3, "outer_atoms_move_out_from_slab_middle_A": [{"Rh": -0.1}, {"Ti": -0.18, "Rh": 0.03}]}, "structure": {"cell": {"a": 3.821}, "sites": [["Ti", "1a", 0, 0, 0], ["Rh", "3c", 0, 0.5, 0.5]], "relaxed_in": "r²SCAN", "starting_structure": "a measured one from the Crystallography Open Database", "slab": {"atoms": 16, "thickness_A": 15.3, "surface_cell": {"a": 3.82, "b": 3.82, "gamma": 90.0}}}, "ground_state": {"method": "r²SCAN", "program": "dft", "energy_above_hull_meV_per_atom": 0, "magnetic_order": "none"}, "notes_on_the_results": {"notes": ["The remaining notes are on the crystal's structure and ground state.", "Learned potentials relaxed some other structures of this formula and put them higher, and DFT didn't calculate them, so one may still be lower."]}, "run_times": {"this_property": ["The learned potential PET-OMat, screening and relaxations of candidate slabs, 3 runs (at most 112 atoms): from 24 s (1 face) to 79 s (8 faces) on 16 vCPUs, summing to 2.1 min.", "r²SCAN relaxation in a fixed cell, 4 runs (cell with vacuum): from 37 s (28 atoms, 49 k-points, 3 steps) to 4.1 min (48 atoms, 35 k-points, 4 steps) on 16 vCPUs (AMD EPYC), summing to 7.5 min.", "r²SCAN single point, 3 runs (cell with vacuum): from 20 s (28 atoms, 100 k-points) to 2.4 min (48 atoms, 80 k-points) on 16 vCPUs (AMD EPYC), summing to 3.8 min.", "r²SCAN single point, 5 runs: from 7 s (4 atoms, 3,000 k-points) to 59 s (8 atoms, 1,920 k-points) on 4 vCPUs (AMD EPYC), summing to 2.2 min.", "Together these used 3.7 vCPU-hours.", "These runs were for 4 cuts of its faces together."]}}